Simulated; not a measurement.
{"formula": "C12H14N2O3", "space_group": "P-1", "property": "Bader charges", "method": {"name": "r²SCAN+rVV10, with Bader's analysis of the density", "program": "our DFT code", "known_error": "In our tests on over 100 crystals, our DFT code's and VASP's mean charges of an element differed by 0.01 e in the median, and by about 0.3 e at most, in perchlorates, where our DFT code's match a calculation with all the electrons."}, "notes": ["Sites are numbered by element in the order of the structure's list, and are given only where an element's atoms differ by 0.05 e or more.", "A Bader charge is not an oxidation state: in a salt it's usually smaller, and in an alloy it also counts how the atoms share the space.", "Our own script averages the atoms' charges, and gives any maximum of the density on a bond between two like atoms of a non-metal or metalloid to those atoms.", "The remaining notes are on the crystal's structure and ground state.", "In a crystal of molecules, the gap in r²SCAN+rVV10 was typically 35 to 45% narrower than by G₀W₀ in our tests."], "caution": "The crystal's structure or ground state is in some doubt; see the notes after the results.", "structure": {"cell": {"a": 5.312, "b": 10.093, "c": 10.085, "alpha": 81.42, "beta": 78.33, "gamma": 84.87}, "sites": [["C", "2i", 0.0228, 0.4035, 0.2657], ["C", "2i", 0.0406, 0.6476, 0.2324], ["C", "2i", 0.1301, 0.3462, 0.8601], ["C", "2i", 0.1201, 0.5173, 0.2937], ["C", "2i", 0.0982, 0.8885, 0.1706], ["C", "2i", 0.125, 0.7817, 0.4021], ["C", "2i", 0.153, 0.5852, 0.82], ["C", "2i", 0.2288, 0.4596, 0.884], ["C", "2i", 0.3081, 0.0038, 0.3216], ["C", "2i", 0.3064, 0.981, 0.1761], ["C", "2i", 0.337, 0.8694, 0.4103], ["C", "2i", 0.33, 0.4943, 0.3716], ["H", "2i", 0.0635, 0.1692, 0.5588], ["H", "2i", 0.0927, 0.0615, 0.7983], ["H", "2i", 0.0937, 0.3059, 0.3084], ["H", "2i", 0.137, 0.685, 0.465], ["H", "2i", 0.1174, 0.8665, 0.0662], ["H", "2i", 0.1254, 0.0563, 0.3623], ["H", "2i", 0.1953, 0.2501, 0.9088], ["H", "2i", 0.2748, 0.0763, 0.1128], ["H", "2i", 0.3253, 0.8816, 0.5174], ["H", "2i", 0.3655, 0.4514, 0.9514], ["H", "2i", 0.4505, 0.579, 0.366], ["H", "2i", 0.4623, 0.0683, 0.322], ["H", "2i", 0.5245, 0.8181, 0.3765], ["H", "2i", 0.4941, 0.9365, 0.1309], ["O", "2i", 0.1681, 0.8141, 0.7973], ["O", "2i", 0.3796, 0.386, 0.4359], ["O", "2i", 0.4226, 0.6916, 0.9159], ["N", "2i", 0.1258, 0.7618, 0.2604], ["N", "2i", 0.2542, 0.7037, 0.8456]], "relaxed_in": "r²SCAN+rVV10", "starting_structure": "a measured one from the Crystallography Open Database"}, "values": {"mean_charges_e": {"C": 0.21, "H": 0.05, "O": -0.74, "N": -0.46}, "charges_of_unlike_sites_e": {"C1": 0.01, "C2": 0.52, "C3": -0.02, "C4": -0.02, "C5": 0.33, "C6": 0.34, "C7": 0.29, "C8": -0.01, "C9": 0.02, "C10": 0.03, "C11": 0.03, "C12": 1.0, "H1": 0.03, "H2": 0.03, "H3": 0.13, "H4": 0.04, "H5": 0.04, "H6": 0.0, "H7": 0.07, "H8": 0.03, "H9": 0.02, "H10": 0.14, "H11": 0.08, "H12": 0.03, "H13": 0.01, "H14": -0.01, "O1": -0.52, "O2": -1.18, "O3": -0.52, "N1": -1.23, "N2": 0.3}, "mean_basin_volumes_Å3": {"C": 8.7, "H": 6.3, "O": 16.8, "N": 9.2}}, "ground_state": {"method": "r²SCAN+rVV10", "program": "our DFT code", "energy_above_hull_meV_per_atom": 289, "magnetic_order": "none"}, "notes_on_the_results": {"notes": ["The remaining notes are on the crystal's structure and ground state.", "Its volume ends 9% smaller and its cell's a ends 7% shorter than in the measured structure from which it began. The calculation leaves out thermal and zero-point expansion."]}, "run_times": {"this_property": ["Our DFT code, r²SCAN+rVV10 single point with Bader charges (62 atoms, 84 k-points): 31 s on 16 vCPUs (AMD EPYC)."]}}